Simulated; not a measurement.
{"formula": "VPd4Pt", "space_group": "P2/m", "property": "relaxed structure and formation energy", "method": {"name": "r²SCAN", "program": "dft", "known_error": "On magnetic metals in our tests, it missed measured formation enthalpies by 0.08 eV per atom and volumes by 2% on average. Its competing phases and elements may have used any of our builds. Put on one zero, their energies agreed within 0.13 meV per atom in nine of ten, but about one magnetic run in fifty ended in another state."}, "notes": ["A learned potential took the relaxation's first steps, and DFT finished it. No distortion of lower symmetry was looked for, except any that an order of spins or orbitals brings, so the crystal may be unstable against one.", "The values with spin–orbit coupling rest on a further run, with no atom moved and the spins started along c. All the others leave it out.", "The hull is built from a list of measured and predicted phases of these elements, in the same method. Most of those were relaxed by a learned potential and then loosely by DFT, which in a few left the potential's cell as it was.", "In our tests the cohesive energies of 22 transition metals missed by 0.4 eV per atom on average, and a compound carries its elements' errors in proportion.", "The states at the Fermi level are averaged over about 0.1 eV.", "A label such as Pd1 counts that element's sites, in the structure's order.", "The formation energy is relative to bcc V, fcc Pd (ferromagnetic in r²SCAN, unlike the real metal; the moments lower that metal by about 10 meV per Pd atom) and fcc Pt.", "Our list of phases has no other structure of this formula, so none was compared.", "r²SCAN can give a metal moments that are too large, or that the real one lacks, and can choose the wrong order."], "structure": {"cell": {"a": 4.76, "b": 2.774, "c": 6.707, "beta": 90.11}, "sites": [["V", "1a", 0, 0, 0], ["Pd", "2m", 0.3257, 0, 0.3273], ["Pd", "2n", 0.1648, 0.5, 0.6733], ["Pt", "1e", 0.5, 0.5, 0]], "relaxed_in": "r²SCAN", "before_relaxation": {"source": "a calculated one from the Alexandria database", "space_group": "P2/m", "cell": {"a": 4.799, "b": 2.776, "c": 6.756, "beta": 90.12}, "sites": [["V", "1a", 0, 0, 0], ["Pd", "2m", 0.3246, 0, 0.3281], ["Pd", "2n", 0.1638, 0.5, 0.6761], ["Pt", "1e", 0.5, 0.5, 0]]}}, "values": {"formation_energy_eV_per_atom": -0.24, "energy_above_hull_meV_per_atom": 44, "cohesive_energy_eV_per_atom": 4.7, "band_gap_eV": 0.0, "states_at_fermi_level_per_eV_per_atom": 0.82, "unenhanced_sommerfeld_coefficient_mJ_per_K2_per_mol_of_atoms": 1.94, "density_g_per_cm3": 12.6, "volume_Å3_per_atom": 14.76, "magnetic_order": "antiferromagnetic", "kind_of_order_is_decided_in_this_method": true, "net_moment_μB_per_formula_unit": 0.0, "formation_energy_with_spin_orbit_eV_per_atom": -0.237, "band_gap_with_spin_orbit_eV": 0.0, "states_at_fermi_level_with_spin_orbit_per_eV_per_atom": 0.85, "dimensions_of_bonding": 3, "is_polar": false, "nearest_neighbours_Å": {"V–Pd": 2.69, "Pd–Pt": 2.71}, "neighbours": {"V": "6 Pd (2 at 2.69 and 4 at 2.71 Å), 4 Pt at 2.75 Å and 2 V at 2.77 Å [cuboctahedron]", "Pd1": "1 V at 2.69 Å, 9 Pd at 2.72 to 2.85 Å and 2 Pt at 2.73 Å [cuboctahedron]", "Pd2": "1 Pt at 2.71 Å, 2 V at 2.71 Å and 9 Pd at 2.72 to 2.81 Å [cuboctahedron]", "Pt": "6 Pd (2 at 2.71 and 4 at 2.73 Å), 4 V at 2.75 Å and 2 Pt at 2.77 Å [cuboctahedron]"}, "lowest_mixture_of_other_formulas": [{"formula": "VPd8", "space_group": "I4/mmm", "share_of_atoms": 0.75, "formation_energy_eV_per_atom": -0.173, "structure_is_by_analogy": true}, {"formula": "VPt2", "space_group": "Immm", "share_of_atoms": 0.25, "formation_energy_eV_per_atom": -0.615, "structure_is_from": "the Materials Project"}], "energy_above_that_mixture_meV_per_atom": 44}, "run_times": {"relaxation_and_ground_state": ["The learned potential PET-OMat, first guess at the structure, which DFT may not use (6 atoms): 9 s on 4 vCPUs (Intel Xeon).", "r²SCAN single point, 7 runs (6 atoms): from 12 s (96 k-points, spin-polarised) to 26 s (576 k-points, spin-polarised, light settings) on 4 vCPUs (AMD EPYC), summing to 2.3 min.", "r²SCAN single point, 13 runs (spin-polarised): from 9 s (12 atoms, 240 k-points, light settings) to 2.4 min (24 atoms, 288 k-points) on 16 vCPUs, summing to 6.4 min.", "r²SCAN relaxation, 6 runs (spin-polarised): from 21 s (6 atoms, 420 k-points, 6 steps) to 1.8 min (24 atoms, 288 k-points, 4 steps) on 16 vCPUs (AMD EPYC), summing to 4.7 min.", "r²SCAN single point with band energies (24 atoms, 288 k-points, bands at 164 k-points, spin-polarised): 2.4 min on 16 vCPUs (AMD EPYC).", "r²SCAN single point with density of states (24 atoms, 54 k-points, 432-point k-mesh for the density of states, spin-polarised): 64 s on 16 vCPUs (AMD EPYC).", "r²SCAN+SOC single point with density of states (24 atoms, 54 k-points, 432-point k-mesh for the density of states): 3.5 min on 16 vCPUs (AMD EPYC).", "Together these used 5.0 vCPU-hours."]}}